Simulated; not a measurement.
{"formula": "Sc5IrBi2", "space_group": "Pnma", "property": "Mössbauer parameters", "of": {"nucleus": "193Ir"}, "method": {"name": "r²SCAN", "program": "dft", "known_error": "These runs use the DFT code's usual PAW data, as the ground state did."}, "notes": ["The hyperfine field rests on the calculated magnetic order, leaves out its orbital and dipolar parts, which can be as large, and isn't given as a value. It has hardly been tested at this nucleus, and may be several times off.", "Spin–orbit coupling is left out, which can move the gradients at and beside Ir and Bi. In our tests it moved some heavy elements' by next to nothing, and Bi's in Bi₂Se₃ by over half.", "The gradients are those of the magnetic state, whose order, uneven filling of the orbitals or slight distortion can give a site a gradient or an asymmetry that the structure's symmetry forbids.", "Where the asymmetry is near 1, the signs and Vzz's axis say little."], "caution": "The crystal's structure or ground state is in some doubt; see the notes after the results.", "structure": {"cell": {"a": 11.699, "b": 8.486, "c": 7.547}, "sites": [["Sc", "4c", -0.0016, 0.25, 0.0578], ["Sc", "4c", 0.2077, 0.25, 0.3359], ["Sc", "4c", 0.3106, 0.25, 0.8752], ["Sc", "8d", 0.0667, 0.0426, 0.674], ["Ir", "4c", 0.4914, 0.25, 0.0734], ["Bi", "8d", 0.1726, 0.5088, 0.0635]], "relaxed_in": "r²SCAN", "starting_structure": "a guess, made by putting other elements into another crystal's structure, and relaxing or resizing it with learned potentials"}, "values": {"sites": {"Ir": {"isomer_shift_mm_per_s": 3.01, "quadrupole_splitting_mm_per_s": 2.4, "Vzz_1e21_V_per_m2": 13.6, "asymmetry": 0.96, "Vzz_axis": "along b", "contact_hyperfine_field_T": null}}}, "ground_state": {"method": "r²SCAN", "program": "dft", "energy_above_hull_meV_per_atom": 0, "magnetic_order": "ferromagnetic", "kind_of_order_is_decided_in_this_method": false}, "notes_on_the_results": {"notes": ["The parameters are for atoms at rest. Velocities are for the γ ray of 73 keV. The splitting has the sign of eQVzz, for the ground level's tabulated quadrupole moment Q of +751 mb (Stone, IAEA, INDC(NDS)-0833, 2021).", "At Ir the calculation gives a contact hyperfine field of +0.3 T, counted as positive along the crystal's net spin moment.", "By Löwdin's projections in the DFT code, Ir's d orbitals hold 8.09 electrons, and dxy + dx²−y² − (dxz + dyz)/2 − dz² is −0.03, with z along the axis of Vzz. These counts move charge from anions to cations, so they compare only between sites with like neighbours, and to about 0.03 electron. A positive imbalance makes Vzz more positive, but uneven p orbitals, which aren't counted, often outweigh it.", "The isomer shift is against Ir metal, from the density at the nucleus by a straight line that is fitted to the measured shifts of 7 sites. So few sites make the known error itself unsure, and five of them are complex ions, which we calculated in salts of our own choice.", "The remaining notes are on the crystal's structure and ground state.", "The magnetic order is undecided, since a rougher run with opposed spins, which are slight within the atomic spheres, ended near or below parallel spins and wasn't followed up. DFT often gives a metal weak moments that the real one lacks, so this one's may not be real."]}, "run_times": {"this_property": ["r²SCAN single point with electric field gradients (32 atoms, 144 k-points, spin-polarised): 2.5 min on 16 vCPUs (Intel Xeon).", "r²SCAN single point with electric field gradients on a coarser k-mesh as a check (32 atoms, 72 k-points, spin-polarised): 2.3 min on 16 vCPUs (Intel Xeon).", "r²SCAN single point (32 atoms, 120 k-points, spin-polarised): 2.1 min on 16 vCPUs (AMD EPYC).", "Together these used 1.9 vCPU-hours."]}}